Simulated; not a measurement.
{"formula": "Lu7Pd2Te2", "space_group": "Imm2", "property": "orbital make-up of the electronic states", "method": {"name": "r²SCAN, with Löwdin's projections of the states", "program": "our DFT code", "known_error": "In our tests on 61 crystals, our DFT code and VASP agreed within 0.05 eV on a centre and 1 point on a share nine times in ten, but another choice of orbitals often changes a share by 10 to 60% of itself, and typically moves a centre by 0.1 eV, or by 0.3 for an early metal's d and 0.7 for a metal's p."}, "notes": ["Our DFT code projects the states on free atoms' orbitals, made orthogonal by Löwdin's method, and our own script averages over energy, so counts and shares are approximate.", "A shell's centre is the mean energy of the middle 80% of its filled states, over all its element's atoms, and its marks are the means around their 10% and 90% points. Its count includes its share of the bonds, so a formally empty shell has one too.", "Energies are from the Fermi level, and states are counted down to −12 eV, or −17 for Lu 5d, Te 5s and Te 5p. A shell may have gaps between its marks, so its centre is a mean and needn't be a level. Weight in a distant band can pull a mark far out, and the centre too.", "Densities of states are of both spins, and are converged to about 5%, except beside narrow peaks and in dips. Those at the Fermi level are averaged over about 0.1 eV, so beside a steep edge they take in its tail.", "The rest of the states lies in shells that aren't named, such as most elements' outer s, or in no orbital, as between the atoms. Most metals' empty p shells aren't projected on, so their neighbours' counts and shares take in part of that weight.", "The d shell of Lu is wide enough to take in part of the neighbours' states, so its weight in the filled states and at the Fermi level can be too high.", "r²SCAN puts Lu's filled 4f levels too high, so their centre is too shallow.", "These states are calculated without spin–orbit coupling, which would split Lu 4f and Te 5p."], "values": {"filled_shells": {"Lu 5d": {"electrons_per_atom": 2.1, "centre_eV": -2.14, "lower_mark_eV": -5.9, "upper_mark_eV": -0.2}, "Lu 4f": {"electrons_per_atom": 14.0, "centre_eV": -5.38, "lower_mark_eV": -5.5, "upper_mark_eV": -5.1}, "Pd 4d": {"electrons_per_atom": 9.2, "centre_eV": -3.83, "lower_mark_eV": -4.5, "upper_mark_eV": -3.4}, "Te 5s": {"electrons_per_atom": 1.6, "centre_eV": -12.64, "lower_mark_eV": -13.1, "upper_mark_eV": -10.6}, "Te 5p": {"electrons_per_atom": 4.4, "centre_eV": -4.35, "lower_mark_eV": -5.8, "upper_mark_eV": -2.2}}, "states_at_the_fermi_level_per_eV_per_atom": 0.77, "mean_states_per_eV_per_atom_in_ranges_from_the_fermi_level": {"−1.5 to 0 eV": 0.6, "−0.3 to 0 eV": 0.65, "0 to 0.3 eV": 0.69, "0 to 1.5 eV": 0.8}, "shares_at_the_fermi_level_percent": {"Lu 5d": 83, "Pd 4d": 3, "Te 5p": 1, "the rest": 13}, "states_at_the_fermi_level_per_eV_per_atom_of_its_element": {"Lu 5d": 1.0, "Lu 4f": 0.002, "Pd 4d": 0.13, "Te 5s": 0.009, "Te 5p": 0.049}}, "structure": {"cell": {"a": 3.888, "b": 15.203, "c": 9.466}, "sites": [["Lu", "2a", 0, 0, 0], ["Lu", "4d", 0, 0.1306, 0.4135], ["Lu", "4d", 0, 0.3162, 0.6239], ["Lu", "4d", 0, 0.3569, 0.2664], ["Pd", "4d", 0, 0.2369, 0.9303], ["Te", "2a", 0, 0, 0.6585], ["Te", "2b", 0, 0.5, 0.7635]], "relaxed_in": "r²SCAN", "starting_structure": "a measured one from the Crystallography Open Database"}, "ground_state": {"method": "r²SCAN", "program": "our DFT code", "energy_above_hull_meV_per_atom": 0, "magnetic_order": "none"}, "notes_on_the_results": {"notes": ["Within 1.5 eV of the Fermi level the density of states, per eV and atom and averaged over about 0.1 eV, is highest (0.97) at +1.40 eV. Within 1.5 eV of the Fermi level it is lowest (0.46) at −1.25 eV."]}, "run_times": {"this_property": ["Our DFT code, r²SCAN single point with density of states (11 atoms, 10×10×10 k-mesh, 18×18×18 k-mesh for the density of states): 17 min on 16 vCPUs (AMD EPYC)."]}}